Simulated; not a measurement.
{"formula": "Li3TaO4", "space_group": "P2/c", "property": "band gap under pressure", "method": {"name": "r²SCAN, from cells of slightly less and more volume with the shape and atoms relaxed, at 0 K", "program": "dft", "known_error": "In our tests of r²SCAN on nine mostly stiff crystals without moments, the gap's dE/d ln V was on average 1.0 eV from the measured one and its dE/dP 7 meV per GPa, though a soft crystal's error per GPa can be many times that."}, "notes": ["The slopes leave out spin–orbit coupling, which can change them.", "The remaining notes are on the crystal's structure and ground state.", "In a wide-gap oxide of Ti, V, Nb, Ta, Mo or W, the gap in r²SCAN is typically 0 to 15% below the measured edge of absorption, by our tests."], "caution": "Some of these results are doubtful; see the notes after them.", "structure": {"cell": {"a": 6.007, "b": 5.983, "c": 12.771, "beta": 103.52}, "sites": [["Li", "2e", 0, 0.109, 0.25], ["Li", "2e", 0, 0.6668, 0.25], ["Li", "2f", 0.5, 0.6199, 0.25], ["Li", "4g", 0.1249, 0.1253, 0.5828], ["Li", "4g", 0.1739, 0.3767, 0.0915], ["Li", "4g", 0.3248, 0.125, 0.9245], ["Ta", "2f", 0.5, 0.0903, 0.25], ["Ta", "4g", 0.3008, 0.3773, 0.4164], ["O", "4g", 0.0928, 0.386, 0.9119], ["O", "4g", 0.0964, 0.1393, 0.4207], ["O", "4g", 0.2595, 0.1136, 0.7451], ["O", "4g", 0.2711, 0.3612, 0.2583], ["O", "4g", 0.4291, 0.3878, 0.5746], ["O", "4g", 0.4352, 0.1413, 0.0919]], "relaxed_in": "r²SCAN", "starting_structure": "a calculated one from the Materials Project"}, "values": {"gap_slope_with_pressure_meV_per_GPa": -8.3, "gap_slope_with_log_volume_eV": 0.84, "least_direct_gap_slope_with_log_volume_eV": 0.77, "hydrostatic_bulk_modulus_GPa": 101}, "ground_state": {"method": "r²SCAN", "program": "dft", "energy_above_hull_meV_per_atom": 0, "band_gap_eV": 5.13, "band_gap_with_spin_orbit_eV": 5.09, "magnetic_order": "none"}, "notes_on_the_results": {"notes": ["With 2% less and more volume (steps of 0.02 in ln V), and the shape and atoms relaxed, the pressure changes by +2.11 and −1.92 GPa, which is a bulk modulus of 101 GPa. Each 1% of volume changes a by 0.36%, b by 0.36% and c by 0.27%, and the angles too.", "The r²SCAN gap changes by −18 meV when squeezed and by +16 meV when stretched, so dE/d ln V is 0.84 eV and dE/dP is −8.3 meV per GPa.", "The least direct gap changes by −17 meV when squeezed and by +14 meV when stretched, so its dE/d ln V is 0.77 eV and its dE/dP is −7.6 meV per GPa.", "A slope of under 1 eV in the volume is within the method's error, so even its sign is unsure."]}, "run_times": {"this_property": ["r²SCAN relaxation in a fixed cell, 7 runs (48 atoms, 96 k-points): from 20 s (2 steps) to 58 s (6 steps) on 16 vCPUs (AMD EPYC), summing to 4.8 min.", "r²SCAN single point with band energies, 3 runs (48 atoms, 24 k-points, bands at 40 k-points): 17 s each on 16 vCPUs (AMD EPYC), summing to 51 s.", "Together these used 91 vCPU-minutes."]}}